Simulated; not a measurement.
{"material": "amorphous P₂Zn₂O₇ on 4H-SiC", "family": "amorphous insulators on GaN and silicon carbide", "design": {"channel": "4H-SiC", "host": "P", "guest": "Zn", "share": 0.5, "nitrogen": 0}, "what": "one periodic stack of amorphous P₂Zn₂O₇ and 4H-SiC(0001), with two interfaces", "formula": "Zn20C120H24O82P20Si120", "method": "Quenched from the melt with the learned potential PET-MAD, and partly relaxed in r²SCAN with the channel's inner planes held. The barriers use this stack's line-up, HSE06 edges for the channel, and dielectric-dependent PBE0 edges for the vibrating glass. The channel is two mirrored halves, whose backs are capped with hydrogen and face each other across a gap.", "check_against_measurements": {"summary": "Barriers for holes were compared with 18 photoemission values from three groups, mostly of simple oxides on GaN. A change of insulator within one group's values was 0.63 eV off, against 1.03 eV for predicting no change, but among the metal oxides alone it was hardly better than predicting no change. Barriers for electrons failed the same check (1.6 eV off, no better than no change), and oxynitrides, the interface's own dipole and the other properties are unchecked.", "properties": {"barrier for holes": {"bar": "missed, with an error in a change of 0.63 eV, where 0.5 was allowed and predicting no change gives 1.03", "least_change_taken_as_resolved": "0.65 eV"}}, "failed": {"barrier for electrons": "an error in a change of 1.63 eV, against a bar of 0.50 and 1.60 for predicting no change"}}, "known_limit": "Against 12 measured cases on GaN and SiC, ten of this method's conduction edges were within about 0.8 eV, as often high as low. MgO's was about 3 eV too low, and that of an oxide of Al and Ti 1.5 eV too high. So a change in the barrier for electrons between insulators was no better than predicting none.", "caveats": ["By our own rule, a cell is partly crystallised if its cations' strongest Bragg peak is over half a perfect crystal's. Glassy ones have 0.15 to 0.4 of it, and some lie between.", "The hybrid's gaps of these glasses can miss those of real films by about 2 eV either way. Silica's is 9.9 eV against a measured 8.9 (Afanas'ev and Stesmans, 2000), and MgO's barriers on GaN are 2.3 eV for holes and 0.1 for electrons, against a measured 1.2 and 2.8 (Supardan and colleagues, 2019)."], "quench_ps": 14.1, "partly_crystallised": false, "strongest_bragg_peak_of_the_cations": 0.331, "barriers_ev": {"electrons": 2.415, "holes": 2.011}, "r2scan_gap_at_one_k_point_ev": 1.936, "largest_force_left_ev_angstrom": 0.347, "structure_from_learned_potential": {"lattice_angstrom": [[9.228, 5.328, 0.0], [-9.228, 5.328, 0.0], [0.0, 0.0, 47.87]], "sites_fractional": [["Si", 0.0038, 0.5072, 0.572], ["Si", 0.1621, 0.8395, 0.5704], ["Si", 0.9929, 0.9943, 0.5701], ["Si", 0.1695, 0.332, 0.5721], ["Si", 0.33, 0.6636, 0.5716], ["Si", 0.33, 0.1703, 0.5728], ["Si", 0.5019, 0.5054, 0.5734], ["Si", 0.6656, 0.8314, 0.5731], ["Si", 0.4955, 0.9975, 0.5745], ["Si", 0.6611, 0.3316, 0.574], ["Si", 0.8332, 0.6677, 0.5709], ["Si", 0.8328, 0.1684, 0.5753], ["C", 0.1678, 0.6726, 0.559], ["C", 0.3331, 0.0039, 0.5602], ["C", 0.1623, 0.1637, 0.5589], ["C", 0.332, 0.4997, 0.559], ["C", 0.4971, 0.8317, 0.5602], ["C", 0.4972, 0.3348, 0.5599], ["C", 0.6683, 0.6682, 0.5588], ["C", 0.8306, 0.0027, 0.5598], ["C", 0.6646, 0.1647, 0.561], ["C", 0.8327, 0.499, 0.5601], ["C", 0.9968, 0.8324, 0.5566], ["C", 0.0013, 0.3361, 0.5612], ["Si", 0.167, 0.6677, 0.5194], ["Si", 0.3341, 0.0014, 0.5201], ["Si", 0.1662, 0.1663, 0.5196], ["Si", 0.3333, 0.5, 0.5198], ["Si", 0.4996, 0.8331, 0.5203], ["Si", 0.4995, 0.3335, 0.5204], ["Si", 0.6669, 0.6669, 0.5198], ["Si", 0.8324, 0.0008, 0.5202], ["Si", 0.6662, 0.1658, 0.5209], ["Si", 0.8329, 0.4994, 0.5201], ["Si", 0.9992, 0.833, 0.5185], ["Si", 0.9998, 0.3334, 0.5205], ["C", 0.1667, 0.5, 0.5068], ["C", 0.3333, 0.8333, 0.5068], ["C", 0.1667, 1.0, 0.5068], ["C", 0.3333, 0.3333, 0.5068], ["C", 0.5, 0.6667, 0.5068], ["C", 0.5, 0.1667, 0.5068], ["C", 0.6667, 0.5, 0.5068], ["C", 0.8333, 0.8333, 0.5068], ["C", 0.6667, 1.0, 0.5068], ["C", 0.8333, 0.3333, 0.5068], ["C", 0.0, 0.6667, 0.5068], ["C", 0.0, 0.1667, 0.5068], ["Si", 0.1667, 0.5, 0.4673], ["Si", 0.3333, 0.8333, 0.4673], ["Si", 0.1667, 1.0, 0.4673], ["Si", 0.3333, 0.3333, 0.4673], ["Si", 0.5, 0.6667, 0.4673], ["Si", 0.5, 0.1667, 0.4673], ["Si", 0.6667, 0.5, 0.4673], ["Si", 0.8333, 0.8333, 0.4673], ["Si", 0.6667, 1.0, 0.4673], ["Si", 0.8333, 0.3333, 0.4673], ["Si", 0.0, 0.6667, 0.4673], ["Si", 0.0, 0.1667, 0.4673], ["C", 0.1667, 0.6667, 0.4541], ["C", 0.3333, 0.0, 0.4541], ["C", 0.1667, 0.1667, 0.4541], ["C", 0.3333, 0.5, 0.4541], ["C", 0.5, 0.8333, 0.4541], ["C", 0.5, 0.3333, 0.4541], ["C", 0.6667, 0.6667, 0.4541], ["C", 0.8333, 0.0, 0.4541], ["C", 0.6667, 0.1667, 0.4541], ["C", 0.8333, 0.5, 0.4541], ["C", 0.0, 0.8333, 0.4541], ["C", 0.0, 0.3333, 0.4541], ["Si", 0.1667, 0.6667, 0.4147], ["Si", 0.3333, 0.0, 0.4147], ["Si", 0.1667, 0.1667, 0.4147], ["Si", 0.3333, 0.5, 0.4147], ["Si", 0.5, 0.8333, 0.4147], ["Si", 0.5, 0.3333, 0.4147], ["Si", 0.6667, 0.6667, 0.4147], ["Si", 0.8333, 0.0, 0.4147], ["Si", 0.6667, 0.1667, 0.4147], ["Si", 0.8333, 0.5, 0.4147], ["Si", 0.0, 0.8333, 0.4147], ["Si", 0.0, 0.3333, 0.4147], ["C", 1.0, 0.5, 0.4016], ["C", 0.1667, 0.8333, 0.4016], ["C", 0.0, 0.0, 0.4016], ["C", 0.1667, 0.3333, 0.4016], ["C", 0.3333, 0.6667, 0.4016], ["C", 0.3333, 0.1667, 0.4016], ["C", 0.5, 0.5, 0.4016], ["C", 0.6667, 0.8333, 0.4016], ["C", 0.5, 1.0, 0.4016], ["C", 0.6667, 0.3333, 0.4016], ["C", 0.8333, 0.6667, 0.4016], ["C", 0.8333, 0.1667, 0.4016], ["Si", 1.0, 0.5, 0.3621], ["Si", 0.1667, 0.8333, 0.3621], ["Si", 0.0, 0.0, 0.3621], ["Si", 0.1667, 0.3333, 0.3621], ["Si", 0.3333, 0.6667, 0.3621], ["Si", 0.3333, 0.1667, 0.3621], ["Si", 0.5, 0.5, 0.3621], ["Si", 0.6667, 0.8333, 0.3621], ["Si", 0.5, 1.0, 0.3621], ["Si", 0.6667, 0.3333, 0.3621], ["Si", 0.8333, 0.6667, 0.3621], ["Si", 0.8333, 0.1667, 0.3621], ["C", 0.1667, 0.6667, 0.3489], ["C", 0.3333, 0.0, 0.3489], ["C", 0.1667, 0.1667, 0.3489], ["C", 0.3333, 0.5, 0.3489], ["C", 0.5, 0.8333, 0.3489], ["C", 0.5, 0.3333, 0.3489], ["C", 0.6667, 0.6667, 0.3489], ["C", 0.8333, 0.0, 0.3489], ["C", 0.6667, 0.1667, 0.3489], ["C", 0.8333, 0.5, 0.3489], ["C", 0.0, 0.8333, 0.3489], ["C", 0.0, 0.3333, 0.3489], ["H", 0.1667, 0.6667, 0.3266], ["H", 0.3333, 0.0, 0.3266], ["H", 0.1667, 0.1667, 0.3266], ["H", 0.3333, 0.5, 0.3266], ["H", 0.5, 0.8333, 0.3266], ["H", 0.5, 0.3333, 0.3266], ["H", 0.6667, 0.6667, 0.3266], ["H", 0.8333, 0.0, 0.3266], ["H", 0.6667, 0.1667, 0.3266], ["H", 0.8333, 0.5, 0.3266], ["H", 0.0, 0.8333, 0.3266], ["H", 0.0, 0.3333, 0.3266], ["Si", 0.9978, 0.5007, 0.9989], ["Si", 0.1618, 0.8311, 0.9968], ["Si", 0.998, 0.0023, 0.0006], ["Si", 0.1601, 0.3306, 0.0002], ["Si", 0.3336, 0.6705, 0.0009], ["Si", 0.3332, 0.166, 0.0], ["Si", 0.5065, 0.5, 0.9989], ["Si", 0.6624, 0.8334, 0.0016], ["Si", 0.4987, 0.9981, 0.0015], ["Si", 0.6692, 0.3395, 0.0011], ["Si", 0.8348, 0.6736, 0.001], ["Si", 0.8344, 0.1682, 0.0019], ["C", 0.1659, 0.6677, 0.0123], ["C", 0.3311, 0.9984, 0.0119], ["C", 0.1672, 0.1679, 0.0129], ["C", 0.334, 0.4991, 0.0101], ["C", 0.4985, 0.8339, 0.0151], ["C", 0.4992, 0.3332, 0.0131], ["C", 0.6638, 0.6676, 0.0134], ["C", 0.8307, 0.9991, 0.0138], ["C", 0.6663, 0.1688, 0.0122], ["C", 0.8337, 0.5037, 0.0137], ["C", 0.003, 0.8391, 0.0131], ["C", 0.9991, 0.3352, 0.0139], ["Si", 0.1662, 0.6673, 0.0521], ["Si", 0.332, 0.9989, 0.0522], ["Si", 0.1668, 0.1666, 0.0527], ["Si", 0.3335, 0.4997, 0.052], ["Si", 0.4995, 0.8333, 0.0537], ["Si", 0.4998, 0.3336, 0.0528], ["Si", 0.6659, 0.6665, 0.0528], ["Si", 0.833, 0.9994, 0.0532], ["Si", 0.6668, 0.1673, 0.0527], ["Si", 0.8338, 0.5007, 0.0527], ["Si", 0.0012, 0.8346, 0.0524], ["Si", 0.0, 0.3341, 0.053], ["C", 0.1667, 0.5, 0.0656], ["C", 0.3333, 0.8333, 0.0656], ["C", 0.1667, 1.0, 0.0656], ["C", 0.3333, 0.3333, 0.0656], ["C", 0.5, 0.6667, 0.0656], ["C", 0.5, 0.1667, 0.0656], ["C", 0.6667, 0.5, 0.0656], ["C", 0.8333, 0.8333, 0.0656], ["C", 0.6667, 1.0, 0.0656], ["C", 0.8333, 0.3333, 0.0656], ["C", 0.0, 0.6667, 0.0656], ["C", 0.0, 0.1667, 0.0656], ["Si", 0.1667, 0.5, 0.1052], ["Si", 0.3333, 0.8333, 0.1052], ["Si", 0.1667, 1.0, 0.1052], ["Si", 0.3333, 0.3333, 0.1052], ["Si", 0.5, 0.6667, 0.1052], ["Si", 0.5, 0.1667, 0.1052], ["Si", 0.6667, 0.5, 0.1052], ["Si", 0.8333, 0.8333, 0.1052], ["Si", 0.6667, 1.0, 0.1052], ["Si", 0.8333, 0.3333, 0.1052], ["Si", 0.0, 0.6667, 0.1052], ["Si", 0.0, 0.1667, 0.1052], ["C", 0.1667, 0.6667, 0.1184], ["C", 0.3333, 0.0, 0.1184], ["C", 0.1667, 0.1667, 0.1184], ["C", 0.3333, 0.5, 0.1184], ["C", 0.5, 0.8333, 0.1184], ["C", 0.5, 0.3333, 0.1184], ["C", 0.6667, 0.6667, 0.1184], ["C", 0.8333, 0.0, 0.1184], ["C", 0.6667, 0.1667, 0.1184], ["C", 0.8333, 0.5, 0.1184], ["C", 0.0, 0.8333, 0.1184], ["C", 0.0, 0.3333, 0.1184], ["Si", 0.1667, 0.6667, 0.1578], ["Si", 0.3333, 0.0, 0.1578], ["Si", 0.1667, 0.1667, 0.1578], ["Si", 0.3333, 0.5, 0.1578], ["Si", 0.5, 0.8333, 0.1578], ["Si", 0.5, 0.3333, 0.1578], ["Si", 0.6667, 0.6667, 0.1578], ["Si", 0.8333, 0.0, 0.1578], ["Si", 0.6667, 0.1667, 0.1578], ["Si", 0.8333, 0.5, 0.1578], ["Si", 0.0, 0.8333, 0.1578], ["Si", 0.0, 0.3333, 0.1578], ["C", 1.0, 0.5, 0.1708], ["C", 0.1667, 0.8333, 0.1708], ["C", 0.0, 0.0, 0.1708], ["C", 0.1667, 0.3333, 0.1708], ["C", 0.3333, 0.6667, 0.1708], ["C", 0.3333, 0.1667, 0.1708], ["C", 0.5, 0.5, 0.1708], ["C", 0.6667, 0.8333, 0.1708], ["C", 0.5, 1.0, 0.1708], ["C", 0.6667, 0.3333, 0.1708], ["C", 0.8333, 0.6667, 0.1708], ["C", 0.8333, 0.1667, 0.1708], ["Si", 1.0, 0.5, 0.2104], ["Si", 0.1667, 0.8333, 0.2104], ["Si", 0.0, 0.0, 0.2104], ["Si", 0.1667, 0.3333, 0.2104], ["Si", 0.3333, 0.6667, 0.2104], ["Si", 0.3333, 0.1667, 0.2104], ["Si", 0.5, 0.5, 0.2104], ["Si", 0.6667, 0.8333, 0.2104], ["Si", 0.5, 1.0, 0.2104], ["Si", 0.6667, 0.3333, 0.2104], ["Si", 0.8333, 0.6667, 0.2104], ["Si", 0.8333, 0.1667, 0.2104], ["C", 0.1667, 0.6667, 0.2236], ["C", 0.3333, 0.0, 0.2236], ["C", 0.1667, 0.1667, 0.2236], ["C", 0.3333, 0.5, 0.2236], ["C", 0.5, 0.8333, 0.2236], ["C", 0.5, 0.3333, 0.2236], ["C", 0.6667, 0.6667, 0.2236], ["C", 0.8333, 0.0, 0.2236], ["C", 0.6667, 0.1667, 0.2236], ["C", 0.8333, 0.5, 0.2236], ["C", 0.0, 0.8333, 0.2236], ["C", 0.0, 0.3333, 0.2236], ["H", 0.1667, 0.6667, 0.2459], ["H", 0.3333, 0.0, 0.2459], ["H", 0.1667, 0.1667, 0.2459], ["H", 0.3333, 0.5, 0.2459], ["H", 0.5, 0.8333, 0.2459], ["H", 0.5, 0.3333, 0.2459], ["H", 0.6667, 0.6667, 0.2459], ["H", 0.8333, 0.0, 0.2459], ["H", 0.6667, 0.1667, 0.2459], ["H", 0.8333, 0.5, 0.2459], ["H", 0.0, 0.8333, 0.2459], ["H", 0.0, 0.3333, 0.2459], ["O", 0.8406, 0.1777, 0.6098], ["O", 0.7521, 0.3019, 0.7562], ["O", 0.6639, 0.0104, 0.7084], ["P", 0.0089, 0.4229, 0.6698], ["O", 0.7378, 0.5284, 0.9262], ["O", 0.1452, 0.7315, 0.8953], ["Zn", 0.5709, 0.8838, 0.6295], ["P", 0.342, 0.1806, 0.9327], ["O", 0.8857, 0.4352, 0.6566], ["Zn", 0.7662, 0.2916, 0.6305], ["Zn", 0.3317, 0.943, 0.639], ["O", 0.8322, 0.6873, 0.9683], ["P", 0.0921, 0.1756, 0.8432], ["P", 0.1523, 0.3515, 0.7469], ["O", 0.989, 0.495, 0.9657], ["O", 0.2293, 0.4005, 0.7166], ["O", 0.4226, 0.922, 0.8018], ["P", 0.5514, 0.8852, 0.7947], ["Zn", 0.0722, 0.872, 0.82], ["Zn", 0.6201, 0.0979, 0.7401], ["O", 0.3531, 0.3419, 0.6475], ["O", 0.9523, 0.3906, 0.7936], ["O", 0.6263, 0.9657, 0.7686], ["P", 0.9854, 0.1663, 0.9532], ["O", 0.2118, 0.184, 0.8639], ["P", 0.7923, 0.6495, 0.8252], ["O", 0.1477, 0.82, 0.9633], ["O", 0.1388, 0.4806, 0.646], ["O", 0.6676, 0.8275, 0.6063], ["O", 0.7173, 0.5078, 0.8444], ["O", 0.5489, 0.2518, 0.8617], ["Zn", 0.2401, 0.1869, 0.7861], ["O", 0.5853, 0.3532, 0.6743], ["P", 0.3823, 0.5335, 0.7059], ["O", 0.1966, 0.904, 0.8536], ["O", 0.8637, 0.6901, 0.6053], ["O", 0.3644, 0.6999, 0.9665], ["O", 0.5137, 0.1648, 0.712], ["O", 0.4308, 0.3536, 0.7847], ["O", 0.4898, 0.8921, 0.6659], ["O", 0.141, 0.2103, 0.7544], ["O", 0.4768, 0.9794, 0.6086], ["O", 0.858, 0.7813, 0.8459], ["O", 0.3364, 0.0528, 0.9181], ["O", 0.0339, 0.5412, 0.6066], ["Zn", 0.7703, 0.9119, 0.8452], ["Zn", 0.35, 0.1083, 0.8606], ["P", 0.2065, 0.767, 0.8655], ["O", 0.2811, 0.8303, 0.757], ["O", 0.9638, 0.1605, 0.9229], ["O", 0.8509, 0.1638, 0.9675], ["Zn", 0.3249, 0.6792, 0.7564], ["O", 0.3783, 0.5714, 0.6763], ["P", 0.2416, 0.2424, 0.6276], ["O", 0.3402, 0.1651, 0.9655], ["O", 0.95, 0.0787, 0.8599], ["O", 0.6546, 0.6096, 0.6687], ["O", 0.7477, 0.9954, 0.6589], ["O", 0.5337, 0.4917, 0.9639], ["O", 0.6461, 0.1607, 0.6685], ["O", 0.5039, 0.5226, 0.6058], ["P", 0.9886, 0.8322, 0.6189], ["Zn", 0.5081, 0.8111, 0.8839], ["O", 0.9765, 0.2707, 0.6746], ["O", 0.925, 0.6711, 0.8091], ["Zn", 0.0677, 0.0921, 0.8975], ["O", 0.993, 0.0332, 0.9662], ["O", 0.6696, 0.8018, 0.8784], ["O", 0.8187, 0.3452, 0.8535], ["O", 0.7468, 0.535, 0.7112], ["P", 0.5185, 0.1869, 0.6814], ["O", 0.4869, 0.4627, 0.7087], ["Zn", 0.1525, 0.8668, 0.9226], ["O", 0.203, 0.7362, 0.6434], ["Zn", 0.9382, 0.6201, 0.9474], ["O", 0.1112, 0.1298, 0.6429], ["O", 0.1374, 0.8533, 0.6047], ["O", 0.4339, 0.6545, 0.7267], ["Zn", 0.9354, 0.1306, 0.6437], ["O", 0.6632, 0.3491, 0.9663], ["O", 0.9746, 0.5496, 0.7524], ["P", 0.6383, 0.0056, 0.6778], ["O", 0.6364, 0.8359, 0.9668], ["O", 0.4996, 0.3141, 0.9265], ["O", 0.5022, 0.9743, 0.967], ["O", 0.9945, 0.8334, 0.6491], ["O", 0.9761, 0.959, 0.6042], ["Zn", 0.5754, 0.3014, 0.7779], ["O", 0.1284, 0.6393, 0.846], ["P", 0.6277, 0.5001, 0.6906], ["Zn", 0.8252, 0.7953, 0.8925], ["O", 0.4626, 0.7182, 0.7892], ["O", 0.0667, 0.5263, 0.6945], ["O", 0.2339, 0.2205, 0.9236], ["O", 0.4966, 0.8402, 0.9237], ["O", 0.3046, 0.6431, 0.6071], ["O", 0.1235, 0.3028, 0.9659], ["O", 0.2358, 0.4756, 0.767], ["P", 0.6821, 0.3381, 0.8427], ["O", 0.649, 0.2887, 0.8129], ["O", 0.6404, 0.9248, 0.8208], ["O", 0.3846, 0.0995, 0.6643], ["O", 0.0945, 0.0901, 0.8169], ["O", 0.1123, 0.3229, 0.8365], ["Zn", 0.484, 0.5461, 0.7909], ["O", 0.9928, 0.326, 0.744], ["O", 0.3062, 0.1682, 0.6074], ["O", 0.6545, 0.3321, 0.6071], ["O", 0.9981, 0.8959, 0.9101], ["O", 0.4556, 0.0988, 0.7637], ["O", 0.6753, 0.65, 0.8074], ["P", 0.5004, 0.8375, 0.9541], ["Zn", 0.4891, 0.5462, 0.6436], ["P", 0.3431, 0.9569, 0.777], ["O", 0.2285, 0.9833, 0.7909], ["P", 0.9153, 0.3969, 0.7638], ["O", 0.3721, 0.8325, 0.8657], ["Zn", 0.0053, 0.4345, 0.8335], ["P", 0.1711, 0.6083, 0.6262], ["O", 0.1856, 0.3211, 0.6064], ["Zn", 0.9309, 0.5552, 0.7141], ["P", 0.6184, 0.4337, 0.9455]]}, "structure_after_r2scan": {"lattice_angstrom": [[9.228, 5.328, 0.0], [-9.228, 5.328, 0.0], [0.0, 0.0, 47.87]], "sites_fractional": [["Si", 0.005, 0.5052, 0.5723], ["Si", 0.1617, 0.8372, 0.5706], ["Si", 0.9939, 0.9934, 0.5701], ["Si", 0.172, 0.3294, 0.5727], ["Si", 0.3311, 0.6625, 0.5717], ["Si", 0.3328, 0.1681, 0.5719], ["Si", 0.5034, 0.5041, 0.5734], ["Si", 0.6655, 0.8277, 0.5729], ["Si", 0.4962, 0.9966, 0.5743], ["Si", 0.664, 0.3315, 0.5739], ["Si", 0.8339, 0.6667, 0.5707], ["Si", 0.8317, 0.166, 0.5743], ["C", 0.1679, 0.6707, 0.5592], ["C", 0.3332, 0.0009, 0.5601], ["C", 0.1637, 0.1622, 0.5589], ["C", 0.3326, 0.4982, 0.5592], ["C", 0.4974, 0.8305, 0.5601], ["C", 0.4995, 0.334, 0.5598], ["C", 0.6686, 0.6658, 0.5585], ["C", 0.8311, 0.0007, 0.5596], ["C", 0.6645, 0.164, 0.5605], ["C", 0.8348, 0.4986, 0.5601], ["C", 0.9974, 0.8316, 0.5566], ["C", 0.003, 0.3343, 0.5617], ["Si", 0.1669, 0.6675, 0.5197], ["Si", 0.334, 0.0005, 0.5201], ["Si", 0.1662, 0.1661, 0.5196], ["Si", 0.3334, 0.4996, 0.52], ["Si", 0.4996, 0.8329, 0.5204], ["Si", 0.5001, 0.3336, 0.5204], ["Si", 0.667, 0.6665, 0.5197], ["Si", 0.8324, 0.0002, 0.5201], ["Si", 0.6659, 0.1656, 0.5208], ["Si", 0.8333, 0.4993, 0.5202], ["Si", 0.9993, 0.8329, 0.5185], ["Si", 0.0004, 0.3332, 0.5207], ["C", 0.1667, 0.5, 0.5068], ["C", 0.3333, 0.8333, 0.5068], ["C", 0.1667, 1.0, 0.5068], ["C", 0.3333, 0.3333, 0.5068], ["C", 0.5, 0.6667, 0.5068], ["C", 0.5, 0.1667, 0.5068], ["C", 0.6667, 0.5, 0.5068], ["C", 0.8333, 0.8333, 0.5068], ["C", 0.6667, 1.0, 0.5068], ["C", 0.8333, 0.3333, 0.5068], ["C", 0.0, 0.6667, 0.5068], ["C", 0.0, 0.1667, 0.5068], ["Si", 0.1667, 0.5, 0.4673], ["Si", 0.3333, 0.8333, 0.4673], ["Si", 0.1667, 1.0, 0.4673], ["Si", 0.3333, 0.3333, 0.4673], ["Si", 0.5, 0.6667, 0.4673], ["Si", 0.5, 0.1667, 0.4673], ["Si", 0.6667, 0.5, 0.4673], ["Si", 0.8333, 0.8333, 0.4673], ["Si", 0.6667, 1.0, 0.4673], ["Si", 0.8333, 0.3333, 0.4673], ["Si", 0.0, 0.6667, 0.4673], ["Si", 0.0, 0.1667, 0.4673], ["C", 0.1667, 0.6667, 0.4541], ["C", 0.3333, 0.0, 0.4541], ["C", 0.1667, 0.1667, 0.4541], ["C", 0.3333, 0.5, 0.4541], ["C", 0.5, 0.8333, 0.4541], ["C", 0.5, 0.3333, 0.4541], ["C", 0.6667, 0.6667, 0.4541], ["C", 0.8333, 0.0, 0.4541], ["C", 0.6667, 0.1667, 0.4541], ["C", 0.8333, 0.5, 0.4541], ["C", 0.0, 0.8333, 0.4541], ["C", 0.0, 0.3333, 0.4541], ["Si", 0.1667, 0.6667, 0.4147], ["Si", 0.3333, 0.0, 0.4147], ["Si", 0.1667, 0.1667, 0.4147], ["Si", 0.3333, 0.5, 0.4147], ["Si", 0.5, 0.8333, 0.4147], ["Si", 0.5, 0.3333, 0.4147], ["Si", 0.6667, 0.6667, 0.4147], ["Si", 0.8333, 0.0, 0.4147], ["Si", 0.6667, 0.1667, 0.4147], ["Si", 0.8333, 0.5, 0.4147], ["Si", 0.0, 0.8333, 0.4147], ["Si", 0.0, 0.3333, 0.4147], ["C", 1.0, 0.5, 0.4016], ["C", 0.1667, 0.8333, 0.4016], ["C", 0.0, 0.0, 0.4016], ["C", 0.1667, 0.3333, 0.4016], ["C", 0.3333, 0.6667, 0.4016], ["C", 0.3333, 0.1667, 0.4016], ["C", 0.5, 0.5, 0.4016], ["C", 0.6667, 0.8333, 0.4016], ["C", 0.5, 1.0, 0.4016], ["C", 0.6667, 0.3333, 0.4016], ["C", 0.8333, 0.6667, 0.4016], ["C", 0.8333, 0.1667, 0.4016], ["Si", 1.0, 0.5, 0.3621], ["Si", 0.1667, 0.8333, 0.3621], ["Si", 0.0, 0.0, 0.3621], ["Si", 0.1667, 0.3333, 0.3621], ["Si", 0.3333, 0.6667, 0.3621], ["Si", 0.3333, 0.1667, 0.3621], ["Si", 0.5, 0.5, 0.3621], ["Si", 0.6667, 0.8333, 0.3621], ["Si", 0.5, 1.0, 0.3621], ["Si", 0.6667, 0.3333, 0.3621], ["Si", 0.8333, 0.6667, 0.3621], ["Si", 0.8333, 0.1667, 0.3621], ["C", 0.1667, 0.6667, 0.3489], ["C", 0.3333, 0.0, 0.3489], ["C", 0.1667, 0.1667, 0.3489], ["C", 0.3333, 0.5, 0.3489], ["C", 0.5, 0.8333, 0.3489], ["C", 0.5, 0.3333, 0.3489], ["C", 0.6667, 0.6667, 0.3489], ["C", 0.8333, 0.0, 0.3489], ["C", 0.6667, 0.1667, 0.3489], ["C", 0.8333, 0.5, 0.3489], ["C", 0.0, 0.8333, 0.3489], ["C", 0.0, 0.3333, 0.3489], ["H", 0.1667, 0.6667, 0.3266], ["H", 0.3333, 0.0, 0.3266], ["H", 0.1667, 0.1667, 0.3266], ["H", 0.3333, 0.5, 0.3266], ["H", 0.5, 0.8333, 0.3266], ["H", 0.5, 0.3333, 0.3266], ["H", 0.6667, 0.6667, 0.3266], ["H", 0.8333, 0.0, 0.3266], ["H", 0.6667, 0.1667, 0.3266], ["H", 0.8333, 0.5, 0.3266], ["H", 0.0, 0.8333, 0.3266], ["H", 0.0, 0.3333, 0.3266], ["Si", 0.9972, 0.504, 0.9979], ["Si", 0.1663, 0.8333, 0.9977], ["Si", 0.9966, 0.0, 0.0009], ["Si", 0.1585, 0.3289, 0.9995], ["Si", 0.3329, 0.6703, 0.0007], ["Si", 0.3318, 0.1637, 0.0001], ["Si", 0.5022, 0.4995, 0.9994], ["Si", 0.6625, 0.8331, 0.0019], ["Si", 0.4985, 0.9981, 0.0016], ["Si", 0.6667, 0.3404, 0.9997], ["Si", 0.8308, 0.6699, 0.0003], ["Si", 0.8337, 0.1684, 0.0014], ["C", 0.1661, 0.6675, 0.0125], ["C", 0.3326, 0.9994, 0.0127], ["C", 0.1662, 0.1668, 0.0128], ["C", 0.3312, 0.4981, 0.0102], ["C", 0.4982, 0.8335, 0.0152], ["C", 0.4974, 0.3326, 0.0128], ["C", 0.6622, 0.6666, 0.0134], ["C", 0.8301, 0.9993, 0.0139], ["C", 0.6658, 0.1701, 0.0115], ["C", 0.8313, 0.5018, 0.0133], ["C", 0.0009, 0.836, 0.0126], ["C", 0.9986, 0.3363, 0.0131], ["Si", 0.1663, 0.6669, 0.052], ["Si", 0.3325, 0.9991, 0.0524], ["Si", 0.1667, 0.1665, 0.0525], ["Si", 0.3326, 0.4992, 0.0519], ["Si", 0.4992, 0.8331, 0.0536], ["Si", 0.4998, 0.3334, 0.0525], ["Si", 0.6657, 0.6663, 0.0527], ["Si", 0.8327, 0.9994, 0.0531], ["Si", 0.6668, 0.168, 0.0524], ["Si", 0.8332, 0.5001, 0.0523], ["Si", 0.0006, 0.8338, 0.0522], ["Si", 0.0, 0.3346, 0.0524], ["C", 0.1667, 0.5, 0.0656], ["C", 0.3333, 0.8333, 0.0656], ["C", 0.1667, 1.0, 0.0656], ["C", 0.3333, 0.3333, 0.0656], ["C", 0.5, 0.6667, 0.0656], ["C", 0.5, 0.1667, 0.0656], ["C", 0.6667, 0.5, 0.0656], ["C", 0.8333, 0.8333, 0.0656], ["C", 0.6667, 1.0, 0.0656], ["C", 0.8333, 0.3333, 0.0656], ["C", 0.0, 0.6667, 0.0656], ["C", 0.0, 0.1667, 0.0656], ["Si", 0.1667, 0.5, 0.1052], ["Si", 0.3333, 0.8333, 0.1052], ["Si", 0.1667, 1.0, 0.1052], ["Si", 0.3333, 0.3333, 0.1052], ["Si", 0.5, 0.6667, 0.1052], ["Si", 0.5, 0.1667, 0.1052], ["Si", 0.6667, 0.5, 0.1052], ["Si", 0.8333, 0.8333, 0.1052], ["Si", 0.6667, 1.0, 0.1052], ["Si", 0.8333, 0.3333, 0.1052], ["Si", 0.0, 0.6667, 0.1052], ["Si", 0.0, 0.1667, 0.1052], ["C", 0.1667, 0.6667, 0.1184], ["C", 0.3333, 0.0, 0.1184], ["C", 0.1667, 0.1667, 0.1184], ["C", 0.3333, 0.5, 0.1184], ["C", 0.5, 0.8333, 0.1184], ["C", 0.5, 0.3333, 0.1184], ["C", 0.6667, 0.6667, 0.1184], ["C", 0.8333, 0.0, 0.1184], ["C", 0.6667, 0.1667, 0.1184], ["C", 0.8333, 0.5, 0.1184], ["C", 0.0, 0.8333, 0.1184], ["C", 0.0, 0.3333, 0.1184], ["Si", 0.1667, 0.6667, 0.1578], ["Si", 0.3333, 0.0, 0.1578], ["Si", 0.1667, 0.1667, 0.1578], ["Si", 0.3333, 0.5, 0.1578], ["Si", 0.5, 0.8333, 0.1578], ["Si", 0.5, 0.3333, 0.1578], ["Si", 0.6667, 0.6667, 0.1578], ["Si", 0.8333, 0.0, 0.1578], ["Si", 0.6667, 0.1667, 0.1578], ["Si", 0.8333, 0.5, 0.1578], ["Si", 0.0, 0.8333, 0.1578], ["Si", 0.0, 0.3333, 0.1578], ["C", 1.0, 0.5, 0.1708], ["C", 0.1667, 0.8333, 0.1708], ["C", 0.0, 0.0, 0.1708], ["C", 0.1667, 0.3333, 0.1708], ["C", 0.3333, 0.6667, 0.1708], ["C", 0.3333, 0.1667, 0.1708], ["C", 0.5, 0.5, 0.1708], ["C", 0.6667, 0.8333, 0.1708], ["C", 0.5, 1.0, 0.1708], ["C", 0.6667, 0.3333, 0.1708], ["C", 0.8333, 0.6667, 0.1708], ["C", 0.8333, 0.1667, 0.1708], ["Si", 1.0, 0.5, 0.2104], ["Si", 0.1667, 0.8333, 0.2104], ["Si", 0.0, 0.0, 0.2104], ["Si", 0.1667, 0.3333, 0.2104], ["Si", 0.3333, 0.6667, 0.2104], ["Si", 0.3333, 0.1667, 0.2104], ["Si", 0.5, 0.5, 0.2104], ["Si", 0.6667, 0.8333, 0.2104], ["Si", 0.5, 1.0, 0.2104], ["Si", 0.6667, 0.3333, 0.2104], ["Si", 0.8333, 0.6667, 0.2104], ["Si", 0.8333, 0.1667, 0.2104], ["C", 0.1667, 0.6667, 0.2236], ["C", 0.3333, 0.0, 0.2236], ["C", 0.1667, 0.1667, 0.2236], ["C", 0.3333, 0.5, 0.2236], ["C", 0.5, 0.8333, 0.2236], ["C", 0.5, 0.3333, 0.2236], ["C", 0.6667, 0.6667, 0.2236], ["C", 0.8333, 0.0, 0.2236], ["C", 0.6667, 0.1667, 0.2236], ["C", 0.8333, 0.5, 0.2236], ["C", 0.0, 0.8333, 0.2236], ["C", 0.0, 0.3333, 0.2236], ["H", 0.1667, 0.6667, 0.2459], ["H", 0.3333, 0.0, 0.2459], ["H", 0.1667, 0.1667, 0.2459], ["H", 0.3333, 0.5, 0.2459], ["H", 0.5, 0.8333, 0.2459], ["H", 0.5, 0.3333, 0.2459], ["H", 0.6667, 0.6667, 0.2459], ["H", 0.8333, 0.0, 0.2459], ["H", 0.6667, 0.1667, 0.2459], ["H", 0.8333, 0.5, 0.2459], ["H", 0.0, 0.8333, 0.2459], ["H", 0.0, 0.3333, 0.2459], ["O", 0.8283, 0.1649, 0.6091], ["O", 0.7936, 0.2694, 0.7602], ["O", 0.6777, 0.9786, 0.7088], ["P", 0.0328, 0.4172, 0.6717], ["O", 0.6982, 0.5275, 0.9231], ["O", 0.2152, 0.7084, 0.8971], ["Zn", 0.655, 0.9688, 0.6229], ["P", 0.3344, 0.1536, 0.9329], ["O", 0.901, 0.4187, 0.6598], ["Zn", 0.7893, 0.3102, 0.6296], ["Zn", 0.3677, 0.9257, 0.6443], ["O", 0.8194, 0.6739, 0.9675], ["P", 0.1586, 0.1436, 0.8467], ["P", 0.1945, 0.3251, 0.751], ["O", 0.9911, 0.5131, 0.9648], ["O", 0.2619, 0.3789, 0.7205], ["O", 0.492, 0.8982, 0.8063], ["P", 0.617, 0.8575, 0.798], ["Zn", 0.1368, 0.8558, 0.8243], ["Zn", 0.6659, 0.0683, 0.7427], ["O", 0.372, 0.3377, 0.6468], ["O", 0.997, 0.3717, 0.7972], ["O", 0.6861, 0.9369, 0.7715], ["P", 0.9819, 0.1588, 0.9531], ["O", 0.2984, 0.1711, 0.861], ["P", 0.8263, 0.606, 0.8337], ["O", 0.1668, 0.8332, 0.9642], ["O", 0.1525, 0.4781, 0.6464], ["O", 0.6645, 0.8195, 0.606], ["O", 0.7822, 0.4614, 0.8506], ["O", 0.6127, 0.2052, 0.8673], ["Zn", 0.2846, 0.1558, 0.7893], ["O", 0.6073, 0.3375, 0.6762], ["P", 0.4098, 0.5157, 0.7086], ["O", 0.2677, 0.8737, 0.856], ["O", 0.8631, 0.6885, 0.6051], ["O", 0.3665, 0.7003, 0.9662], ["O", 0.5484, 0.1604, 0.7162], ["O", 0.475, 0.3188, 0.7868], ["O", 0.5059, 0.8778, 0.6656], ["O", 0.1844, 0.1833, 0.7576], ["O", 0.4884, 0.9852, 0.6088], ["O", 0.8398, 0.7096, 0.8577], ["O", 0.3683, 0.044, 0.9202], ["O", 0.0336, 0.5321, 0.6076], ["Zn", 0.8292, 0.8931, 0.8525], ["Zn", 0.4129, 0.0797, 0.8634], ["P", 0.2688, 0.7303, 0.8669], ["O", 0.3246, 0.7962, 0.7648], ["O", 0.9568, 0.1397, 0.9229], ["O", 0.8507, 0.1634, 0.967], ["Zn", 0.3717, 0.649, 0.7626], ["O", 0.3958, 0.5504, 0.6793], ["P", 0.2583, 0.2403, 0.6272], ["O", 0.3359, 0.1551, 0.9658], ["O", 0.025, 0.0394, 0.8653], ["O", 0.676, 0.5932, 0.6695], ["O", 0.7662, 0.9879, 0.659], ["O", 0.5177, 0.4901, 0.9641], ["O", 0.6647, 0.144, 0.6717], ["O", 0.5072, 0.5206, 0.6058], ["P", 0.9894, 0.8301, 0.6188], ["Zn", 0.5787, 0.8198, 0.8889], ["O", 0.0107, 0.2695, 0.6778], ["O", 0.9724, 0.6692, 0.8192], ["Zn", 0.0045, 0.9952, 0.9061], ["O", 0.9871, 0.0253, 0.9665], ["O", 0.7625, 0.8501, 0.8917], ["O", 0.8736, 0.2894, 0.8552], ["O", 0.7763, 0.5237, 0.7118], ["P", 0.5414, 0.1734, 0.6856], ["O", 0.5171, 0.4496, 0.7107], ["Zn", 0.2004, 0.8482, 0.9189], ["O", 0.2029, 0.7309, 0.6438], ["Zn", 0.9738, 0.6716, 0.948], ["O", 0.1337, 0.122, 0.643], ["O", 0.1345, 0.8471, 0.6048], ["O", 0.4623, 0.6368, 0.7293], ["Zn", 0.9637, 0.1125, 0.6523], ["O", 0.6539, 0.3534, 0.9644], ["O", 0.0058, 0.5204, 0.7555], ["P", 0.6498, 0.9857, 0.6785], ["O", 0.6384, 0.836, 0.9671], ["O", 0.4708, 0.3094, 0.9267], ["O", 0.5033, 0.9742, 0.9671], ["O", 0.9873, 0.8302, 0.649], ["O", 0.9777, 0.9583, 0.6042], ["Zn", 0.6212, 0.2682, 0.782], ["O", 0.1745, 0.6037, 0.8481], ["P", 0.6549, 0.4869, 0.6917], ["Zn", 0.8081, 0.6958, 0.8989], ["O", 0.5236, 0.6902, 0.7926], ["O", 0.0921, 0.5218, 0.6961], ["O", 0.2015, 0.147, 0.9221], ["O", 0.5038, 0.8435, 0.924], ["O", 0.3039, 0.6397, 0.6068], ["O", 0.1227, 0.2957, 0.9648], ["O", 0.2803, 0.4448, 0.772], ["P", 0.7381, 0.2911, 0.8469], ["O", 0.6901, 0.2476, 0.8172], ["O", 0.712, 0.893, 0.8232], ["O", 0.4045, 0.0832, 0.6693], ["O", 0.1367, 0.0501, 0.8196], ["O", 0.1603, 0.282, 0.8394], ["Zn", 0.5256, 0.5084, 0.7949], ["O", 0.0356, 0.3014, 0.7484], ["O", 0.3183, 0.1672, 0.6064], ["O", 0.6645, 0.3343, 0.6072], ["O", 0.9998, 0.8082, 0.9159], ["O", 0.5103, 0.064, 0.7669], ["O", 0.7072, 0.5831, 0.814], ["P", 0.5034, 0.8386, 0.9545], ["Zn", 0.5128, 0.5426, 0.6443], ["P", 0.4035, 0.9291, 0.7829], ["O", 0.2995, 0.9669, 0.7978], ["P", 0.9562, 0.3706, 0.7675], ["O", 0.428, 0.7689, 0.8648], ["Zn", 0.0619, 0.3972, 0.8367], ["P", 0.1746, 0.6038, 0.6265], ["O", 0.1927, 0.3148, 0.607], ["Zn", 0.9533, 0.5345, 0.7183], ["P", 0.5965, 0.4312, 0.9447]]}, "definitions": "The barrier for holes is the channel's valence edge less the insulator's, and that for electrons is the insulator's conduction edge less the channel's. By our own rule, the glass's valence edge passes over one filled level for every 20 anions, which in oxides usually puts it 0.2 to 0.7 eV under the highest, and with nitrogen can put it further. Its conduction edge passes over up to as many empty levels that are spread over fewer than ten atoms.", "run_times": ["r²SCAN and HSE06 on the channel's crystal (8 atoms): 8 s on 16 vCPUs (Intel Xeon).", "melt, quench and vibrations of the glass with PET-MAD, 6 runs (121 atoms): 2,062 to 3,114 s each on 4 vCPUs (AMD EPYC).", "r²SCAN relaxation of the glass in the DFT code, 6 runs (121 atoms): 176 to 872 s each on 16 vCPUs (AMD EPYC, Intel Xeon).", "levels of the glass in the DFT code, once with HSE06 and twice with dielectric-dependent PBE0, 6 runs (121 atoms): 403 to 931 s each on 16 vCPUs (AMD EPYC, Intel Xeon).", "melt and quench of the insulator on the channel with PET-MAD, 10 runs (290 atoms): 1,083 to 2,043 s each on 16 vCPUs (AMD EPYC, Intel Xeon).", "r²SCAN relaxation of the stack in the DFT code, 10 runs (386 atoms): 323 to 937 s each on 16 vCPUs (Intel Xeon)."]}